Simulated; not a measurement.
{"series": "Fe in place of Nb at the dislocations of Nb", "what_changes": "the dislocation", "about": "These values are gathered from the members' own records, and the series may have further members that aren't given here. A pair of members is compared in the methods that have both. The methods disagree on it if two put it in opposite orders, each by more than any stated margin, and it's otherwise too close to tell if one is within that margin. Signs are counted likewise. A percentage is null where the mean size is within the margin. Agreement between methods doesn't show that they're right.", "quantities": [{"quantity": "the binding energy at the best place found, in eV (positive for attraction)", "methods_and_checks": ["Plane-wave PAW DFT, on periodic arrays of dislocations 1 to 4 nm apart. PBEsol relaxed the structures, or RPBE those of Fe, Co and Ni, and the other methods are single points. This kind of calculation narrowly missed its check against measurements. r²SCAN gave 9 of 13 bindings within a factor of 1.5 (median error 18%), while H in Al, N in Fe, O in Ta and Ag in Al were 36 to 70% too weak. Differences between like cases had 13 of 16 signs right, but a median error of 53%, where 50% was allowed. That covers only the hosts Al, Fe, Ni, Cu, Ag, Ta and W."], "members": [{"member": "1/2⟨111⟩ edge dislocation", "PBEsol": 0.7, "r²SCAN": 0.54, "RPBE": 0.62}, {"member": "1/2⟨111⟩ screw dislocation", "note": "Its record lists doubts.", "PBEsol": -0.02, "r²SCAN": 0.01, "RPBE": 0.0}, {"member": "1/2⟨111⟩ 71° mixed dislocation", "PBEsol": 0.72, "r²SCAN": 0.57, "RPBE": 0.67}], "agreement": {"margin": 0.03, "all methods": {"on_each_member's_sign": {"agree": 2, "disagree": 0, "too_close_to_tell": 1}, "on_each_pair's_order": {"agree": 2, "disagree": 0, "too_close_to_tell": 1}}, "r²SCAN against PBEsol": {"on_each_member's_sign": {"agree": 2, "disagree": 0, "too_close_to_tell": 1}, "on_each_pair's_order": {"agree": 2, "disagree": 0, "too_close_to_tell": 1}, "mean_difference": -0.0933, "mean_absolute_difference_as_percent_of_the_mean_size": 23.6, "mean_absolute_difference_in_changes_between_members_as_percent_of_their_mean_size": 25.7}, "RPBE against PBEsol": {"on_each_member's_sign": {"agree": 2, "disagree": 0, "too_close_to_tell": 1}, "on_each_pair's_order": {"agree": 2, "disagree": 0, "too_close_to_tell": 1}, "mean_difference": -0.0367, "mean_absolute_difference_as_percent_of_the_mean_size": 10.4, "mean_absolute_difference_in_changes_between_members_as_percent_of_their_mean_size": 13.5}}}]}